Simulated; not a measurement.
{"formula": "MgSb2Se4", "space_group": "C2/m", "property": "effective masses", "method": {"name": "r²SCAN+rVV10 without spin–orbit coupling or phonons, as the bare bands' conductivity masses, averaged over each edge's carriers at 300 K", "program": "The DFT code and BoltzTraP2 26.3.1", "known_error": "In our tests against HSE06 with spin–orbit coupling, r²SCAN's mean masses were 8% off for the electrons of 12 semiconductors and 13% off for the holes of nine, which were mostly too light."}, "notes": ["A carrier's mass is the harmonic mean over directions.", "The distance to the next band is the least at one k-point, among the states within 0.1 eV of the edge.", "Spin–orbit coupling on its heavy atoms can change the masses markedly.", "Coordinates of k are in the reciprocal axes of the conventional cell.", "The remaining notes are on the crystal's structure and ground state.", "Without spin–orbit coupling, a narrow gap in r²SCAN+rVV10 of a compound of Sb, Te, Hg or Tl can be too wide as well as too narrow."], "structure": {"cell": {"a": 14.539, "b": 3.996, "c": 6.963, "beta": 116.18}, "sites": [["Mg", "2a", 0, 0, 0], ["Sb", "4i", 0.2712, 0, 0.2803], ["Se", "4i", 0.1158, 0, 0.4485], ["Se", "4i", 0.3811, 0, 0.0304]], "relaxed_in": "r²SCAN+rVV10", "starting_structure": "a calculated one from the Alexandria database"}, "values": {"electron_mass_mₑ": 0.19, "electron_masses_by_direction_mₑ": {"along c": 0.13, "along b": 0.16, "normal to the bc plane": 0.42}, "electron_density_of_states_mass_mₑ": 0.2, "effective_density_of_conduction_states_at_300_K_per_cm3": 2.2e+18, "conduction_bottom_at": "zone-boundary point k = (1, 0, 0)", "distance_to_the_next_conduction_band_eV": 0.68, "hole_mass_mₑ": 0.56, "hole_masses_by_direction_mₑ": {"at 9° from [10−1]": 0.39, "along b": 0.59, "at 29° from the normal to the ab plane": 0.93}, "hole_density_of_states_mass_mₑ": 2.0, "effective_density_of_valence_states_at_300_K_per_cm3": 7.2e+19, "valence_top_at": "near k = (0.09, 0, −0.44)", "distance_to_the_next_valence_band_eV": 0.36}, "ground_state": {"method": "r²SCAN+rVV10", "program": "dft", "energy_above_hull_meV_per_atom": 75, "magnetic_order": "none"}, "notes_on_the_results": {"notes": ["The remaining notes are on the crystal's structure and ground state.", "Another structure of this formula, one built by analogy with a form of CdSb₂Se₄, in space group C2/m too but with its atoms arranged differently, lies 65 meV per atom below the crystal."]}, "run_times": {"this_property": ["r²SCAN+rVV10 single point with band energies, 5 runs (7 atoms, 135 k-points): from 6 s (bands at 85 k-points) to 9 s (bands at 320 k-points) on 16 vCPUs (AMD EPYC), summing to 37 s.", "r²SCAN+rVV10 single point with band energies (7 atoms, 135 k-points, bands at 1 k-point): 7 s on 4 vCPUs (AMD EPYC).", "BoltzTraP2, band interpolation and Boltzmann transport (7 atoms, 3 bands, 606 irreducible k-points): 5 s on 4 vCPUs (AMD EPYC).", "Together these used 11 vCPU-minutes."]}}